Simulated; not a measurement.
{"title": "The residual resistivity of TiSi2 (C54) with C on sites of Si, 6.2 for each 100 of all its sites, which is 9% of its Si sites", "composition, at.%": {"Ti": 33.3, "Si": 60.5, "C": 6.2}, "the perfect crystal": "TiSi2 (C54), Fddd (70)", "series": ["The residual resistivity of TiSi2 (C54) with C on sites of Si", "The residual resistivity of TiSi2 (C54) with defects, about 6 for each 100 of all the crystal's sites", "The residual resistivity of silicides with C on sites of Si, about 6 for each 100 of all the crystal's sites"], "method": "The Kubo–Greenwood formula, summed by our own script on the levels and velocities of plane-wave PAW DFT in VASP 6.6.1, in r²SCAN, PBEsol and LDA, all on structures that PBEsol relaxed at 520 eV on 2×2×2 k-points. Each method has one self-consistent run on each cell, on 8 other inequivalent k-points, at 400 eV, with a Gaussian smearing of 0.1 eV and the PBE PAW datasets C, Si and Ti_pv. The runs have no spin, and no moments were tried. A periodic cell conducts perfectly by itself, so each one's conductivity, as a mean over directions, was summed with an added scattering rate η of 0.1 to 0.5 eV (a Lorentzian's half width), and fitted to 1/(ρ + aη) + cη. The result is the cells' mean ρ, and the extrapolation is our own. The atoms are at rest, so it leaves out phonons, as well as grain boundaries, surfaces, spin–orbit coupling and localisation beyond the cell.", "structures found by": "Three supercells of different shapes each had 70 Ti and 140 Si sites. In each, 13 random Si atoms were replaced by C. Each cell was shaken and relaxed on the learned potential PET-MAD, and PBEsol then relaxed its atoms and its cell. The disorder is frozen in, and wasn't annealed. We didn't calculate whether the crystal would hold so much, or would hold it in this form, so a real film may instead have other defects, clusters or a second phase.", "our tests": "We compared about 680 of our results with about 3 defects for each 100 sites, in PBEsol, with the dilute limit by another method and program, which they needn't match exactly. In hosts with ample carriers, about 530 defects with no spin gave a median of 0.99 times that limit, with four fifths between 0.78 and 1.22 times, and all between 0.3 and 2.5. Another 70 weak scatterers, whose limit is under 5 µΩ·cm, gave 0.8 to 2.3 times, and 34 that were run with spin 0.2 to 1.9. In semimetals and other hosts with few carriers, 46 gave 0.1 to 3.3 times. That leaves out the cases that we call unresolved and ten whose guests lay in another place, and no larger amount was compared. The functionals share these errors, so their spread is no bound on them.", "lab check": "This method narrowly passed its lab check on crystals. r²SCAN (or PBEsol, for three with moments) was off by a factor of 1.32 on average, where our limit for passing is 1.35, against the measured residual resistivities of 21 crystals with 2 to 26% of vacancies or solutes. It gave 0.6 to 1.3 times the measured value, but 3.5 times for one nitride whose perfect crystal is unstable. It put in the right order all ten pairs that differ only in amount, and whose measured values differ by over 20%. None had interstitials or exchanged atoms, and none was of NiAl, TiN, Ru, Mo, Rh or Ir.", "results": {"r²SCAN": {"the residual resistivity, in µΩ·cm": 60.5, "the same from each cell alone, µΩ·cm": [57.6, 63.8, 60.2], "the same from η of 0.2 to 0.6 eV, µΩ·cm": 64.6, "the same for the perfect crystal, which should give zero, µΩ·cm": 1.1, "states at the Fermi level, per eV and atom": 0.35, "the perfect crystal's states there": 0.36}, "PBEsol": {"the residual resistivity, in µΩ·cm": 58.9, "the same from each cell alone, µΩ·cm": [56.2, 62.4, 58.1], "the same from η of 0.2 to 0.6 eV, µΩ·cm": 63.2, "the same for the perfect crystal, which should give zero, µΩ·cm": 1.4, "states at the Fermi level, per eV and atom": 0.38, "the perfect crystal's states there": 0.39}, "LDA": {"the residual resistivity, in µΩ·cm": 59.2, "the same from each cell alone, µΩ·cm": [56.8, 62.5, 58.2], "the same from η of 0.2 to 0.6 eV, µΩ·cm": 63.6, "the same for the perfect crystal, which should give zero, µΩ·cm": 1.4, "states at the Fermi level, per eV and atom": 0.38, "the perfect crystal's states there": 0.4}}, "the methods' range, as % of their mean": 3, "the resistivity over the number of defects for each 100 of all the sites, µΩ·cm": {"r²SCAN": 9.8, "PBEsol": 9.5, "LDA": 9.6}, "each element's rough share of the states at the Fermi level within the atoms' spheres, in r²SCAN, %": {"Ti": 81, "Si": 17, "C": 2}, "the relaxed cells, in PBEsol": {"density, g/cm³": 4.18, "the perfect crystal's density, g/cm³": 4.18, "swelling over the perfect crystal with as many sites, % by volume (unsure by 0.5 points or more)": -2.8, "the largest principal strain of any cell against the perfect crystal, at equal volumes, % (unsure by up to 2 points)": 1.0, "rms move of the atoms from their sites, Å": 0.22, "shortest and typical distance from an atom of the first element to the nearest of the second, Å": {"C–C": [2.78, 3.31], "C–Ti": [2.07, 2.29], "C–Si": [1.87, 2.08], "Ti–Ti": [2.7, 3.01], "Ti–Si": [2.4, 2.5], "Si–Si": [2.38, 2.49]}}, "the first cell": {"vectors, Å": [[-4.737, -12.087, 4.16], [4.746, 4.064, 12.591], [-11.887, 8.094, 4.216]], "atoms, Å": [["C", -4.14, -8.49, 6.48], ["C", -4.58, 0.03, 7.02], ["C", 0.02, 1.18, 8.51], ["C", -5.95, 3.03, 6.51], ["C", -7.29, -1.15, 12.63], ["C", -4.6, -1.45, 16.63], ["C", -6.97, 5.24, 8.49], ["C", -11.21, -3.67, 10.5], ["C", -10.57, -0.74, 10.37], ["C", -8.07, 0.89, 10.57], ["C", -5.88, 7.19, 10.5], ["C", -4.29, 1.64, 17.03], ["C", -1.8, -8.48, 10.58], ["Si", -15.37, -3.23, 10.41], ["Si", -14.22, -2.63, 12.49], ["Si", -2.37, -5.33, 8.37], ["Si", -3.5, -3.27, 6.29], ["Si", -2.32, -2.62, 8.36], ["Si", -2.4, 2.81, 8.38], ["Si", -1.19, 0.68, 6.27], ["Si", -1.21, 3.35, 6.28], ["Si", -4.76, -5.31, 12.59], ["Si", -3.58, -7.37, 10.51], ["Si", -3.56, -4.71, 10.48], ["Si", -2.42, -6.67, 12.61], ["Si", -2.35, -1.27, 12.63], ["Si", -1.16, -3.36, 10.47], ["Si", -1.18, -0.74, 10.5], ["Si", 0.04, -2.7, 12.57], ["Si", 0.0, 2.75, 12.58], ["Si", 1.12, 0.76, 10.32], ["Si", 1.21, 3.36, 10.5], ["Si", 2.37, 1.34, 12.52], ["Si", -2.36, -5.31, 16.78], ["Si", -1.14, -7.36, 14.59], ["Si", -1.13, -4.71, 14.7], ["Si", -4.74, -10.8, 4.13], ["Si", -4.7, -5.35, 4.2], ["Si", 1.21, -3.33, 14.69], ["Si", 1.21, -0.68, 14.67], ["Si", -2.34, -6.77, 4.18], ["Si", -2.37, -1.28, 4.23], ["Si", -1.18, -3.33, 2.04], ["Si", -1.19, -0.7, 2.1], ["Si", -11.87, 5.38, 8.35], ["Si", -4.7, -9.32, 8.28], ["Si", -6.04, 1.08, 6.27], ["Si", -4.66, 1.39, 8.54], ["Si", -9.43, -4.99, 12.76], ["Si", -3.57, 4.86, 6.32], ["Si", -8.29, -4.52, 10.56], ["Si", -2.4, 5.45, 8.45], ["Si", -5.9, -3.26, 10.49], ["Si", -5.73, -0.66, 10.47], ["Si", -4.68, -2.69, 12.62], ["Si", -4.77, 2.68, 12.59], ["Si", -3.47, 0.72, 10.56], ["Si", -3.61, 3.39, 10.49], ["Si", -2.35, 1.37, 12.66], ["Si", -2.36, 6.75, 12.63], ["Si", -1.18, 4.74, 10.51], ["Si", -5.9, -4.67, 14.69], ["Si", -0.01, 5.41, 12.64], ["Si", -3.48, -3.34, 14.68], ["Si", -3.62, -0.73, 14.84], ["Si", -2.31, -2.67, 16.77], ["Si", -7.11, -1.29, 4.31], ["Si", -1.17, 0.71, 14.74], ["Si", -1.17, 3.37, 14.76], ["Si", -4.7, -2.67, 4.25], ["Si", -4.76, 2.8, 4.26], ["Si", -3.57, 0.69, 2.14], ["Si", -8.32, -8.72, 6.29], ["Si", -2.38, 1.35, 4.23], ["Si", -7.2, -5.25, 8.37], ["Si", -5.98, -7.3, 6.34], ["Si", -5.93, -4.66, 6.28], ["Si", -4.8, -6.65, 8.44], ["Si", -4.65, -1.34, 8.41], ["Si", -8.3, 4.88, 6.31], ["Si", -13.02, -4.61, 10.39], ["Si", -12.32, -0.99, 13.57], ["Si", -10.35, -2.36, 11.61], ["Si", -9.52, 2.78, 12.53], ["Si", -8.31, 2.98, 10.43], ["Si", -7.13, 0.97, 12.45], ["Si", -7.07, 6.8, 12.41], ["Si", -5.96, 5.07, 10.33], ["Si", -4.76, 5.27, 12.59], ["Si", -9.51, -1.36, 16.59], ["Si", -8.14, -3.32, 14.8], ["Si", -8.22, -0.8, 14.36], ["Si", -7.08, -2.7, 16.83], ["Si", -7.16, 2.69, 16.75], ["Si", -5.95, 0.81, 14.67], ["Si", -5.98, 3.36, 14.66], ["Si", -9.52, 2.68, 4.19], ["Si", -3.61, 4.73, 14.7], ["Si", -3.57, 7.43, 14.71], ["Si", -7.18, 1.26, 4.17], ["Si", -11.87, -5.37, 8.32], ["Si", -10.7, -7.35, 6.34], ["Si", -10.65, -4.7, 6.21], ["Si", -9.52, -6.66, 8.42], ["Si", -9.56, -1.24, 8.6], ["Si", -8.37, -3.23, 6.27], ["Si", -8.26, -0.57, 6.42], ["Si", -7.15, -2.59, 8.43], ["Si", -7.05, 3.2, 8.27], ["Si", -13.12, 0.66, 10.48], ["Si", -1.18, -4.75, 6.28], ["Si", -11.91, 1.33, 12.51], ["Si", 0.01, -1.08, 8.35], ["Si", -10.65, 4.7, 10.45], ["Si", -10.68, 7.33, 10.45], ["Si", -9.48, 5.4, 12.5], ["Si", 2.4, 2.77, 8.26], ["Si", -8.33, 8.75, 10.43], ["Si", -7.1, 9.4, 12.48], ["Si", 0.01, -5.37, 12.53], ["Si", -10.55, 0.61, 14.52], ["Si", -10.68, 3.32, 14.66], ["Si", -9.52, 1.3, 16.7], ["Si", -9.5, 6.79, 16.74], ["Si", -8.32, 4.75, 14.62], ["Si", -8.32, 7.39, 14.6], ["Si", -7.14, 5.37, 16.75], ["Si", -7.15, 10.82, 16.72], ["Si", -5.94, 8.81, 14.62], ["Si", -10.69, -0.66, 18.73], ["Si", -9.49, 5.33, 4.17], ["Si", -14.23, -1.32, 8.5], ["Si", -8.3, 0.75, 18.77], ["Si", -13.04, -0.69, 6.34], ["Si", -11.89, -2.75, 8.27], ["Si", -11.85, 2.71, 8.41], ["Si", -10.7, 0.72, 6.28], ["Si", -10.69, 3.38, 6.3], ["Si", -9.45, 1.33, 8.3], ["Si", -9.53, 6.81, 8.33], ["Ti", -1.19, -6.18, 10.45], ["Ti", -2.46, -8.05, 8.34], ["Ti", -1.14, 2.0, 10.39], ["Ti", -2.33, 0.1, 8.38], ["Ti", -3.55, -6.02, 14.69], ["Ti", -0.02, 3.98, 8.41], ["Ti", -1.14, -1.99, 14.69], ["Ti", -2.35, -4.0, 12.58], ["Ti", -3.55, -2.02, 2.09], ["Ti", 0.02, 0.04, 12.57], ["Ti", -5.88, -10.02, 6.26], ["Ti", 2.38, 4.07, 12.58], ["Ti", -3.56, -6.14, 6.3], ["Ti", -4.67, -8.1, 4.34], ["Ti", -1.1, -2.04, 6.27], ["Ti", -2.33, -4.03, 4.18], ["Ti", 1.16, 2.0, 6.32], ["Ti", 0.05, 0.06, 4.14], ["Ti", -3.58, 6.11, 10.55], ["Ti", -4.79, 4.08, 8.31], ["Ti", -5.86, -1.92, 14.77], ["Ti", -7.1, -3.74, 12.62], ["Ti", -3.62, 1.99, 14.87], ["Ti", -4.73, -0.03, 12.64], ["Ti", -1.19, 6.08, 14.74], ["Ti", -2.38, 4.05, 12.61], ["Ti", -8.4, -5.94, 6.14], ["Ti", -4.72, -3.9, 16.79], ["Ti", -5.89, -1.9, 6.35], ["Ti", -7.21, -3.99, 4.24], ["Ti", -3.63, 2.06, 6.34], ["Ti", -4.72, 0.02, 4.36], ["Ti", -5.99, -5.95, 10.5], ["Ti", -7.16, -8.0, 8.41], ["Ti", -3.5, -2.0, 10.5], ["Ti", -4.74, -3.96, 8.38], ["Ti", -10.48, -2.39, 14.38], ["Ti", -7.09, 7.81, 8.48], ["Ti", -8.31, 1.99, 14.59], ["Ti", -9.46, -0.02, 12.22], ["Ti", -5.96, 6.1, 14.63], ["Ti", -7.12, 4.03, 12.49], ["Ti", -8.33, -1.94, 18.81], ["Ti", -4.79, 7.99, 12.5], ["Ti", -10.58, -1.98, 6.2], ["Ti", -7.12, -0.05, 16.68], ["Ti", -8.26, 2.16, 6.29], ["Ti", -4.75, 3.94, 16.81], ["Ti", -5.97, 6.2, 6.49], ["Ti", -7.08, 3.98, 4.32], ["Ti", -8.1, -1.69, 10.61], ["Ti", -9.59, -3.94, 8.5], ["Ti", -5.98, 2.0, 10.47], ["Ti", -7.13, 0.13, 8.57], ["Ti", 1.2, -2.02, 10.41], ["Ti", -11.86, 4.08, 12.57], ["Ti", -8.32, 10.11, 14.6], ["Ti", -9.53, 8.17, 12.52], ["Ti", -10.65, 2.06, 18.86], ["Ti", -11.94, 0.0, 16.55], ["Ti", -13.05, 2.04, 6.28], ["Ti", -9.49, 4.04, 16.77], ["Ti", -10.68, 6.09, 6.25], ["Ti", -7.13, 8.1, 16.74], ["Ti", -12.71, -1.97, 10.52], ["Ti", -14.25, -4.02, 8.3], ["Ti", -10.63, 1.78, 10.45], ["Ti", -11.79, -0.04, 8.48], ["Ti", -8.24, 6.05, 10.32], ["Ti", -9.43, 4.09, 8.38]]}, "run_times": ["relaxations with the learned potential PET-MAD, and not DFT, 4 runs (210 atoms): 32 to 261 s each on 4 vCPUs (AMD EPYC, Intel Xeon).", "PBEsol relaxation, in VASP, 10 runs (210 atoms): 705 to 8,615 s each on 32 vCPUs (AMD EPYC, Intel Xeon).", "r²SCAN single point with optical matrix elements, in VASP, 6 runs (210 atoms): 1,376 to 3,219 s each on 32 vCPUs (AMD EPYC, Intel Xeon).", "PBEsol single point with optical matrix elements, in VASP, 6 runs (210 atoms): 994 to 2,613 s each on 32 vCPUs (AMD EPYC, Intel Xeon).", "LDA single point with optical matrix elements, in VASP, 6 runs (210 atoms): 929 to 2,734 s each on 32 vCPUs (AMD EPYC, Intel Xeon)."]}